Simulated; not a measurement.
{"formula": "YNi2Ga5", "space_group": "Immm", "property": "optical response and colour of a metal", "method": {"name": "r²SCAN", "program": "dft", "known_error": "In our tests on 21 metals, its reflectance near 633 nm missed the measured one by 4 percentage points in the median, but by 19 to 28 in copper, TiN and AuAl₂, and in an earlier test by 38 in VN."}, "notes": ["The spectrum is that of independent particles, without local fields or spin–orbit coupling. The free electrons' damping isn't calculated, but taken as 0.1 eV. The transitions between bands are smeared by 0.1 eV, and their lifetimes, which would smooth peaks and dips, are left out.", "A reflectance is a flat surface's at normal incidence, and the colour is that of its mirror reflection in daylight. They and ε are means over polarisations. The film is free-standing and has that mean ε, and the sunlight is AM1.5G. The sphere is far smaller than the wavelength, and a value for a range is a mean over photon energy.", "The lowest plasmon is taken as the first energy at which ε₁ rises through zero with an ε₂ under 2, or under 5 if that zero is sharp. The strongest peak of energy loss can lie far higher. Over 8 eV ε₁ often grazes zero, so the plasmon can be many eV wide, and another zero could have counted. Its energy hasn't been tested against measurement."], "values": {"unscreened_plasma_energy_of_free_electrons_eV": 5.25, "least_unscreened_plasma_energy_over_polarisations_eV": 4.82, "polarisation_of_plasmon_and_onset": "along a", "lowest_plasmon_eV": 14.62, "interband_onset_eV": null, "reflectance_percent": {"450 nm": 54, "550 nm": 57, "633 nm": 57, "650 nm": 57}, "permittivity_at_633_nm": {"ε1": 1.7, "ε2": 26}, "interband_ε2": {"0.5 eV": 30, "0.75 eV": 34, "1 eV": 31, "1.25 eV": 23, "1.5 eV": 22, "2 eV": 26, "3 eV": 17, "5 eV": 10}, "colour_CIELAB": {"L*": 80, "a*": -1, "b*": 2, "C*": 3}, "sunlight_absorbed_by_an_opaque_piece_percent": 40, "daylight_through_a_10_nm_film_percent": 18, "width_of_hyperbolic_range_eV": 0.0, "absorption_of_a_small_sphere_in_water_um2_per_um3": {"400 to 700 nm": 13, "700 to 1350 nm": 5.4}, "mean_interband_ε2_from_800_to_2500_nm": 28}, "structure": {"cell": {"a": 3.882, "b": 6.962, "c": 9.447}, "sites": [["Y", "2a", 0, 0, 0], ["Ni", "4j", 0.5, 0, 0.2577], ["Ga", "2d", 0.5, 0, 0.5], ["Ga", "8l", 0, 0.1928, 0.3459]], "relaxed_in": "r²SCAN", "starting_structure": "a calculated one from the Alexandria database"}, "ground_state": {"method": "r²SCAN", "program": "dft", "energy_above_hull_meV_per_atom": 49, "magnetic_order": "none"}, "notes_on_the_results": {"notes": ["The free electrons' plasma energy is 5.25 eV (5.6 along a, 4.8 along b and 5.3 along c). The plasmon is given for light polarised along a, where the crystal conducts best. That polarisation's ε₁ first rises through zero at 1.66 eV, but with an ε₂ of 18 that is too damped to count as a plasmon. The lowest zero that is sharp, or has little loss, is the plasmon at 14.62 eV.", "For light polarised along a, the ε₂ of the transitions between bands is already over 1 at 0.3 eV, the lowest energy that is looked at, so no onset is given. A clear window, in which it stays under 1 just above the plasmon, is looked for only where the plasmon lies under 5 eV.", "At 633 nm, by axis, ε is 4.9 + 23i along a, 1.6 + 31i along b and −1.3 + 25i along c. Depending on the polarisation, it reflects 53% along a, 60% along b and 58% along c, a contrast of 7 points.", "The absorption of a small sphere of it in water has no strong, clear peak between 0.5 and 5 eV, but rises to 53 μm² per μm³ by 5 eV. The sphere's plasmon needs ε₁ near −3.5 and a small ε₂.", "From 3.03 eV to 3.53 eV, ε₁ is negative for one polarisation and positive for another, and that is the widest of several such stretches. But to count as hyperbolic it has to be larger in size than ε₂ in both, and no such range is 0.05 eV wide. Within that stretch it comes nearest at 3.31 eV, where ε is −0.34 + 18i along a, −4.7 + 16i along b and 0.80 + 15i along c."]}, "run_times": {"this_property": ["r²SCAN single point with independent-particle optics (8 atoms, 540 k-points, 270-point k-mesh for the optics, 111 bands, k·p interpolation between the k-points): 2.1 min on 4 vCPUs (AMD EPYC)."]}}